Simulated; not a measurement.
{"series": "Ions by the loss of Cl from M(SiMe3)Cl3, in the gas", "what_changes": "the central atom, M", "about": "These values are gathered from the members' own records, and the series may have further members that aren't given here. A pair of members is compared in the methods that have both. The methods disagree on it if two put it in opposite orders, each by more than any stated margin, and it's otherwise too close to tell if one is within that margin. Signs are counted likewise. A percentage is null where the mean size is within the margin. Agreement between methods doesn't show that they're right.", "quantities": [{"quantity": "the threshold at 0 K of dissociative attachment, with the electron on what is lost, in eV", "methods_and_checks": ["A threshold is the least energy that an electron has to bring for the parts at rest, with no barrier or resonance calculated, and a negative one means that the step gives out energy. Single points in PySCF, in a triple-zeta basis with diffuse functions (quadruple zeta for CCSD(T)), on ωB97X-D3(BJ) structures, with a shared spin–orbit shift and, unless the value is vertical, zero-point energy. A member may never have been made. Each ion has the lowest form that any start reached. Other isomers weren't searched for, and may lie lower. Thresholds of attachment aren't checked against measurements."], "members": [{"member": "e⁻ + Ti(SiMe3)Cl3 → Ti(SiMe3)Cl2 + Cl⁻", "ωB97M-V": 0.81, "PBE0-D3(BJ)": 0.92, "r²SCAN-D4": 1.15, "B2GP-PLYP-D3(BJ)": 1.14}, {"member": "e⁻ + Zr(SiMe3)Cl3 → Zr(SiMe3)Cl2 + Cl⁻", "ωB97M-V": 1.66, "PBE0-D3(BJ)": 1.72, "r²SCAN-D4": 1.73, "B2GP-PLYP-D3(BJ)": 1.83}, {"member": "e⁻ + Hf(SiMe3)Cl3 → Hf(SiMe3)Cl2 + Cl⁻", "ωB97M-V": 1.95, "PBE0-D3(BJ)": 1.97, "r²SCAN-D4": 1.99, "B2GP-PLYP-D3(BJ)": 2.07}, {"member": "e⁻ + V(SiMe3)Cl3 → V(SiMe3)Cl2 + Cl⁻", "note": "In the reference determinant of B2GP-PLYP-D3(BJ), V(SiMe3)Cl3 is a mixture of spins (⟨S²⟩ is 1.12, against 0.75 for a pure doublet), which makes B2GP-PLYP-D3(BJ) less sure. In the reference determinant of B2GP-PLYP-D3(BJ), V(SiMe3)Cl2 is a mixture of spins (⟨S²⟩ is 2.32, against 2.00 for a pure triplet), which makes B2GP-PLYP-D3(BJ) less sure.", "ωB97M-V": -0.04, "PBE0-D3(BJ)": 0.09, "r²SCAN-D4": 0.36, "B2GP-PLYP-D3(BJ)": 0.11}, {"member": "e⁻ + Si(SiMe3)Cl3 → Si(SiMe3)Cl2 + Cl⁻", "ωB97M-V": 1.09, "PBE0-D3(BJ)": 1.0, "r²SCAN-D4": 0.94, "B2GP-PLYP-D3(BJ)": 1.05, "CCSD(T)": 1.1}, {"member": "e⁻ + Ge(SiMe3)Cl3 → Ge(SiMe3)Cl2 + Cl⁻", "ωB97M-V": 0.32, "PBE0-D3(BJ)": 0.34, "r²SCAN-D4": 0.28, "B2GP-PLYP-D3(BJ)": 0.39}, {"member": "e⁻ + Sn(SiMe3)Cl3 → Sn(SiMe3)Cl2 + Cl⁻", "ωB97M-V": 0.16, "PBE0-D3(BJ)": 0.15, "r²SCAN-D4": 0.09, "B2GP-PLYP-D3(BJ)": 0.16}], "agreement": {"margin": 0.05, "all methods": {"on_each_member's_sign": {"agree": 6, "disagree": 0, "too_close_to_tell": 1}, "on_each_pair's_order": {"agree": 18, "disagree": 3}}, "PBE0-D3(BJ) against ωB97M-V": {"on_each_member's_sign": {"agree": 6, "disagree": 0, "too_close_to_tell": 1}, "on_each_pair's_order": {"agree": 21, "disagree": 0}, "mean_difference": 0.0343, "mean_absolute_difference_as_percent_of_the_mean_size": 7.3, "mean_absolute_difference_in_changes_between_members_as_percent_of_their_mean_size": 9.7}, "r²SCAN-D4 against ωB97M-V": {"on_each_member's_sign": {"agree": 6, "disagree": 0, "too_close_to_tell": 1}, "on_each_pair's_order": {"agree": 18, "disagree": 3}, "mean_difference": 0.0843, "mean_absolute_difference_as_percent_of_the_mean_size": 18.4, "mean_absolute_difference_in_changes_between_members_as_percent_of_their_mean_size": 26.5}, "B2GP-PLYP-D3(BJ) against ωB97M-V": {"on_each_member's_sign": {"agree": 6, "disagree": 0, "too_close_to_tell": 1}, "on_each_pair's_order": {"agree": 19, "disagree": 1, "too_close_to_tell": 1}, "mean_difference": 0.114, "mean_absolute_difference_as_percent_of_the_mean_size": 14.6, "mean_absolute_difference_in_changes_between_members_as_percent_of_their_mean_size": 15.7}}}, {"quantity": "the threshold at 0 K of dissociative ionisation, in eV", "methods_and_checks": ["A threshold is the least energy that an electron has to bring for the parts at rest, with no barrier or resonance calculated, and a negative one means that the step gives out energy. Single points in PySCF, in a triple-zeta basis with diffuse functions (quadruple zeta for CCSD(T)), on ωB97X-D3(BJ) structures, with a shared spin–orbit shift and, unless the value is vertical, zero-point energy. A member may never have been made. Each ion has the lowest form that any start reached. Other isomers weren't searched for, and may lie lower. The check that follows covers only the members that are marked as within it. On 16 measured thresholds of dissociative ionisation (of halomethanes, three hydrides and three carbonyls), ωB97M-V is off by a mean of 0.25 eV (2.1%), which passes the limit of 3% that was set beforehand, as do its trends."], "members": [{"member": "e⁻ + Ti(SiMe3)Cl3 → Ti(SiMe3)Cl2⁺ (rearranged) + Cl + 2 e⁻", "note": "Ti(SiMe3)Cl2⁺ has 1 new Ti–C contact at a bonding distance (2.43 Å) and 1 new Si–Cl contact at a bonding distance (2.16 Å). So this value isn't comparable with an intact ion's. The methods disagree on the spin of Ti(SiMe3)Cl2⁺: the singlet is lower in r²SCAN-D4, by up to 0.17 eV. The relaxed Ti(SiMe3)Cl2⁺ is taken as the triplet in every method.", "ωB97M-V": 10.94, "PBE0-D3(BJ)": 11.11, "r²SCAN-D4": 11.54, "B2GP-PLYP-D3(BJ)": 11.35}, {"member": "e⁻ + Zr(SiMe3)Cl3 → Zr(SiMe3)Cl2⁺ (rearranged) + Cl + 2 e⁻", "note": "Zr(SiMe3)Cl2⁺ has 1 new Zr–C contact at a bonding distance (2.30 Å). So this value isn't comparable with an intact ion's.", "ωB97M-V": 11.41, "PBE0-D3(BJ)": 11.36, "r²SCAN-D4": 11.4, "B2GP-PLYP-D3(BJ)": 11.43}, {"member": "e⁻ + Hf(SiMe3)Cl3 → Hf(SiMe3)Cl2⁺ (rearranged) + Cl + 2 e⁻", "note": "Hf(SiMe3)Cl2⁺ has 1 new Hf–C contact at a bonding distance (2.27 Å). So this value isn't comparable with an intact ion's.", "ωB97M-V": 11.6, "PBE0-D3(BJ)": 11.55, "r²SCAN-D4": 11.59, "B2GP-PLYP-D3(BJ)": 11.62}, {"member": "e⁻ + V(SiMe3)Cl3 → V(SiMe3)Cl2⁺ (rearranged) + Cl + 2 e⁻", "note": "V(SiMe3)Cl2⁺ has 1 new V–H contact at a bonding distance (2.09 Å) and 1 new Si–Cl contact at a bonding distance (2.17 Å). So this value isn't comparable with an intact ion's. In the reference determinant of B2GP-PLYP-D3(BJ), V(SiMe3)Cl3 is a mixture of spins (⟨S²⟩ is 1.12, against 0.75 for a pure doublet), which makes B2GP-PLYP-D3(BJ) less sure.", "ωB97M-V": 9.78, "PBE0-D3(BJ)": 9.94, "r²SCAN-D4": 10.43, "B2GP-PLYP-D3(BJ)": 9.84}, {"member": "e⁻ + Si(SiMe3)Cl3 → Si(SiMe3)Cl2⁺ + Cl + 2 e⁻", "ωB97M-V": 11.29, "PBE0-D3(BJ)": 11.31, "r²SCAN-D4": 11.34, "B2GP-PLYP-D3(BJ)": 11.27, "CCSD(T)": 11.38}, {"member": "e⁻ + Ge(SiMe3)Cl3 → Ge(SiMe3)Cl2⁺ + Cl + 2 e⁻", "ωB97M-V": 10.81, "PBE0-D3(BJ)": 10.81, "r²SCAN-D4": 10.85, "B2GP-PLYP-D3(BJ)": 10.81}, {"member": "e⁻ + Sn(SiMe3)Cl3 → Sn(SiMe3)Cl2⁺ + Cl + 2 e⁻", "ωB97M-V": 10.69, "PBE0-D3(BJ)": 10.64, "r²SCAN-D4": 10.69, "B2GP-PLYP-D3(BJ)": 10.62}], "agreement": {"margin": 0.05, "all methods": {"on_each_member's_sign": {"agree": 7, "disagree": 0}, "on_each_pair's_order": {"agree": 17, "disagree": 2, "too_close_to_tell": 2}}, "PBE0-D3(BJ) against ωB97M-V": {"on_each_member's_sign": {"agree": 7, "disagree": 0}, "on_each_pair's_order": {"agree": 20, "disagree": 0, "too_close_to_tell": 1}, "mean_difference": 0.0286, "mean_absolute_difference_as_percent_of_the_mean_size": 0.7, "mean_absolute_difference_in_changes_between_members_as_percent_of_their_mean_size": 15.6}, "r²SCAN-D4 against ωB97M-V": {"on_each_member's_sign": {"agree": 7, "disagree": 0}, "on_each_pair's_order": {"agree": 18, "disagree": 2, "too_close_to_tell": 1}, "mean_difference": 0.189, "mean_absolute_difference_as_percent_of_the_mean_size": 1.8, "mean_absolute_difference_in_changes_between_members_as_percent_of_their_mean_size": 44.0}, "B2GP-PLYP-D3(BJ) against ωB97M-V": {"on_each_member's_sign": {"agree": 7, "disagree": 0}, "on_each_pair's_order": {"agree": 20, "disagree": 1}, "mean_difference": 0.06, "mean_absolute_difference_as_percent_of_the_mean_size": 0.8, "mean_absolute_difference_in_changes_between_members_as_percent_of_their_mean_size": 22.0}}}, {"quantity": "the threshold at 0 K of dissociative attachment, with the electron on what remains, in eV", "methods_and_checks": ["A threshold is the least energy that an electron has to bring for the parts at rest, with no barrier or resonance calculated, and a negative one means that the step gives out energy. Single points in PySCF, in a triple-zeta basis with diffuse functions (quadruple zeta for CCSD(T)), on ωB97X-D3(BJ) structures, with a shared spin–orbit shift and, unless the value is vertical, zero-point energy. A member may never have been made. Each ion has the lowest form that any start reached. Other isomers weren't searched for, and may lie lower. Thresholds of attachment aren't checked against measurements."], "members": [{"member": "e⁻ + Ti(SiMe3)Cl3 → Ti(SiMe3)Cl2⁻ + Cl", "ωB97M-V": 2.37, "PBE0-D3(BJ)": 2.52, "r²SCAN-D4": 2.88, "B2GP-PLYP-D3(BJ)": 2.8}, {"member": "e⁻ + Zr(SiMe3)Cl3 → Zr(SiMe3)Cl2⁻ + Cl", "ωB97M-V": 3.65, "PBE0-D3(BJ)": 3.66, "r²SCAN-D4": 3.71, "B2GP-PLYP-D3(BJ)": 3.84}, {"member": "e⁻ + Hf(SiMe3)Cl3 → Hf(SiMe3)Cl2⁻ + Cl", "note": "The singlet of Hf(SiMe3)Cl2⁻ lies too close to its triplet to be sure of its spin.", "ωB97M-V": 4.39, "PBE0-D3(BJ)": 4.31, "r²SCAN-D4": 4.36, "B2GP-PLYP-D3(BJ)": 4.49}, {"member": "e⁻ + V(SiMe3)Cl3 → V(SiMe3)Cl2⁻ + Cl", "note": "In the reference determinant of B2GP-PLYP-D3(BJ), V(SiMe3)Cl3 is a mixture of spins (⟨S²⟩ is 1.12, against 0.75 for a pure doublet), which makes B2GP-PLYP-D3(BJ) less sure.", "ωB97M-V": 1.08, "PBE0-D3(BJ)": 1.26, "r²SCAN-D4": 1.69, "B2GP-PLYP-D3(BJ)": 1.17}, {"member": "e⁻ + Si(SiMe3)Cl3 → Si(SiMe3)Cl2⁻ + Cl", "ωB97M-V": 2.43, "PBE0-D3(BJ)": 2.49, "r²SCAN-D4": 2.55, "B2GP-PLYP-D3(BJ)": 2.46, "CCSD(T)": 2.4}, {"member": "e⁻ + Ge(SiMe3)Cl3 → Ge(SiMe3)Cl2⁻ + Cl", "ωB97M-V": 1.27, "PBE0-D3(BJ)": 1.36, "r²SCAN-D4": 1.38, "B2GP-PLYP-D3(BJ)": 1.33}, {"member": "e⁻ + Sn(SiMe3)Cl3 → Sn(SiMe3)Cl2⁻ + Cl", "ωB97M-V": 0.94, "PBE0-D3(BJ)": 0.99, "r²SCAN-D4": 1.01, "B2GP-PLYP-D3(BJ)": 0.89}], "agreement": {"margin": 0.05, "all methods": {"on_each_member's_sign": {"agree": 7, "disagree": 0}, "on_each_pair's_order": {"agree": 19, "disagree": 2}}, "PBE0-D3(BJ) against ωB97M-V": {"on_each_member's_sign": {"agree": 7, "disagree": 0}, "on_each_pair's_order": {"agree": 20, "disagree": 0, "too_close_to_tell": 1}, "mean_difference": 0.0657, "mean_absolute_difference_as_percent_of_the_mean_size": 3.8, "mean_absolute_difference_in_changes_between_members_as_percent_of_their_mean_size": 6.6}, "r²SCAN-D4 against ωB97M-V": {"on_each_member's_sign": {"agree": 7, "disagree": 0}, "on_each_pair's_order": {"agree": 19, "disagree": 2}, "mean_difference": 0.207, "mean_absolute_difference_as_percent_of_the_mean_size": 9.4, "mean_absolute_difference_in_changes_between_members_as_percent_of_their_mean_size": 17.2}, "B2GP-PLYP-D3(BJ) against ωB97M-V": {"on_each_member's_sign": {"agree": 7, "disagree": 0}, "on_each_pair's_order": {"agree": 20, "disagree": 1}, "mean_difference": 0.121, "mean_absolute_difference_as_percent_of_the_mean_size": 5.9, "mean_absolute_difference_in_changes_between_members_as_percent_of_their_mean_size": 10.8}}}]}